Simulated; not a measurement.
{"formula": "ZrCo", "space_group": "Pm-3m", "property": "relaxed structure and ground state", "method": {"name": "vdW-DF3-opt2", "program": "VASP 6.6.1", "in_general": "The crystal is relaxed with density functional theory in VASP, a plane-wave PAW code, using vdW-DF3-opt2, a nonlocal van der Waals functional, with spin. DFT starts from a learned potential's guess (PET-MAD or PET-OMat) where that lies near the starting structure, and from the starting structure too where the guess goes far. A few collinear magnetic orders are tried wherever a moment survives, and the relaxation keeps the starting symmetry unless such an order lowers it. All this is at 0 K, for perfectly ordered crystals, without zero-point energy, spin–orbit coupling or a Hubbard U. VASP gives the energies, forces and stresses, and our own optimiser moves the atoms and the cell, with the stress corrected for the finite cutoff.", "caveats": ["This functional's exchange is a GGA's, which makes a magnetic insulator's gap far too narrow, or closes it. In our test rev-vdW-DF2 gave NiCl₂ 1.0 eV, where HSE06 gave 4.2."]}, "notes": ["This functional's exchange is a GGA's, which makes a magnetic insulator's gap far too narrow, or closes it. In our test rev-vdW-DF2 gave NiCl₂ 1.0 eV, where HSE06 gave 4.2."], "values": {"volume_Å3_per_atom": 15.74, "density_g_per_cm3": 7.92, "formation_energy_eV_per_atom": -0.324, "band_gap_eV": 0.0, "magnetic_order": "antiferromagnetic", "net_spin_moment_μB_per_formula_unit": 0.0, "largest_atomic_spin_moment_μB": 0.52}, "structure": {"cell": {"a": 3.157}, "sites": [["Zr", "1a", 0, 0, 0], ["Co", "1b", 0.5, 0.5, 0.5]], "relaxed_in": "vdW-DF3-opt2", "starting_structure": "a measured one from the Crystallography Open Database", "before_relaxation": {"space_group": "Pm-3m", "cell": {"a": 3.194}, "sites": [["Zr", "1a", 0, 0, 0], ["Co", "1b", 0.5, 0.5, 0.5]]}}, "measured": ["Measured at an unlisted temperature: a = 3.194 Å (Vestnik Moskovskogo Universiteta, Khimiya 23, 35, 1968; COD 1524036). The relaxed volume is 3.4% smaller."], "notes_on_the_results": {"notes": ["Relaxed ZrCo: space group Pm-3m, 2 atoms in the primitive cell, 15.74 Å³ per atom, 7.92 g/cm³", "Neighbours: Zr has 8 Co at 2.73 Å and 6 Zr at 3.16 Å. Co has 8 Zr at 2.73 Å and 6 Co at 3.16 Å.", "Formation energy: −0.324 eV per atom, from hcp Zr (space group P6_3/mmc) and ferromagnetic hcp Co (space group P6_3/mmc).", "Magnetism: undecided, since the lowest states are too close to rank with confidence. The results here are for one of them, which is antiferromagnetic, with no net moment. Spins are opposed in all of the Co–Co pairs at 3.16 Å and in none at 4.47 Å. The spins form alternating (111) layers, 1.8 Å apart. The moments within atomic spheres, whose radii are about 0.4 of each atom's shortest bond and so grow with it, are Co ±0.52 μB. DFT often gives a metal weak moments that the real one lacks, so these may not be real.", "This is the lowest state found from six collinear starts. On the structure relaxed from parallel spins, rougher runs with fewer k-points give the states these energies in meV per Co, by the share of Co–Co pairs that are opposed: this order (all at 3.17 Å), −7.5; parallel (0.4 μB on Co), −6.2; 2/3 at 3.17 Å (0.4 μB on Co), −2.6; 1/3 at 3.17 Å (0.3 μB on Co), −2.2; no moments, 0. With each relaxed and with the full k-points, this state lies 1.2 meV per Co below the state without moments.", "Band gap (vdW-DF3-opt2): none, so it is a metal. The density of states at the Fermi level, averaged over about 0.1 eV, is 1.08 per eV per atom."]}, "run_times": {"this_calculation": ["The learned potential PET-OMat, first guess at the structure, which DFT may not use (2 atoms): 5 s on 4 vCPUs (AMD EPYC).", "VASP, vdW-DF3-opt2 single point, 9 runs (light settings): from 15 s (2 atoms, 1,372 k-points) to 1.9 min (2 atoms, 1,372 k-points, spin-polarised) on 16 vCPUs, summing to 6.9 min.", "The learned potential PET-OMat, finite-difference Hessian to precondition DFT's relaxation, 7 runs: from 4 s to 7 s (both of those: 2 atoms) on 4 vCPUs, summing to 35 s.", "VASP, vdW-DF3-opt2 relaxation, 7 runs: from 54 s (2 atoms, 1,458 k-points, 3 steps) to 14 min (4 atoms, 12×12×12 k-mesh, spin-polarised, 3 steps) on 16 vCPUs (AMD EPYC), summing to 29 min.", "VASP, vdW-DF3-opt2 single point with band energies (4 atoms, 12×12×12 k-mesh, bands at 72 k-points, spin-polarised): 2.6 min on 16 vCPUs (AMD EPYC).", "Together these used 10 vCPU-hours."]}}